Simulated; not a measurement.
{"formula": "LiGaNpCl6", "space_group": "P4_2nm", "property": "Bader charges", "method": {"name": "r²SCAN+U (U = 1 eV on Np), with Bader's analysis of the density", "program": "our DFT code", "known_error": "In our tests on over 100 crystals, our DFT code's and VASP's mean charges of an element differed by 0.01 e in the median, and by about 0.3 e at most, in perchlorates, where our DFT code's match a calculation with all the electrons."}, "notes": ["A Bader charge is not an oxidation state: in a salt it's usually smaller, and in an alloy it also counts how the atoms share the space.", "Our own script averages the atoms' charges, and gives any maximum of the density on a bond between two like atoms of a non-metal or metalloid to those atoms.", "The values leave out spin–orbit coupling.", "The remaining notes are on the crystal's structure and ground state.", "The ground state's moments on neptunium are the spins alone, without the orbital moments that spin–orbit coupling brings. The real moments on neptunium, and their order, may be quite different, or they may vanish.", "r²SCAN+U can choose the wrong magnetic order, or give one to a crystal that really has none."], "caution": "The crystal's structure or ground state is in some doubt; see the notes after the results.", "structure": {"cell": {"a": 6.452, "c": 12.163}, "sites": [["Li", "2a", 0, 0, 0], ["Ga", "2a", 0, 0, 0.3336], ["Np", "2a", 0, 0, 0.6715], ["Cl", "4c", 0.183, 0.183, 0.8388], ["Cl", "4c", 0.2065, 0.2065, 0.5219], ["Cl", "4c", 0.2128, 0.2128, 0.1563]], "relaxed_in": "r²SCAN+U (U = 1 eV on Np)", "starting_structure": "a calculated one from the Alexandria database"}, "values": {"mean_charges_e": {"Li": 0.93, "Ga": 0.79, "Np": 2.36, "Cl": -0.68}, "mean_basin_volumes_Å3": {"Li": 4.1, "Ga": 22.5, "Np": 18.6, "Cl": 34.1}}, "ground_state": {"method": "r²SCAN+U", "program": "our DFT code", "energy_above_hull_meV_per_atom": 200, "magnetic_order": "ferromagnetic", "kind_of_order_is_decided_in_this_method": false}, "notes_on_the_results": {"notes": ["The remaining notes are on the crystal's structure and ground state.", "The magnetic order is undecided, since the lowest states are too close to rank with confidence."]}, "run_times": {"this_property": ["Our DFT code, r²SCAN+U single point with Bader charges (18 atoms, 72 k-points, spin-polarised): 50 s on 16 vCPUs (Intel Xeon)."]}}